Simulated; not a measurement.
{"material": "amorphous SiO₂/largely crystalline HfO₂ with an oxide layer of 75% Ho and 25% U", "family": "dipole layers between amorphous silica and largely crystalline hafnia", "design": {"dopant": "U", "codopant": "Ho", "share": 75}, "added_cations_1e14_per_cm2": {"Ho": 5.44, "U": 1.81}, "method": "Learned potentials made this structure. NEP89 quenched the two films, and PET-MAD relaxed them, and then, with every mass set to 25 u, melted the middle of the stack at 5000 K, held it at 3200 K for 4.5 ps, cooled it to 1400 K in 9 ps and then to 100 K, and relaxed it. r²SCAN in our DFT code at 500 eV (PAW, Γ point, dipole correction) then relaxed it for up to 12 steps, towards 0.12 eV/Å. Atoms tagged 0 stayed where the potentials put them, and those tagged 2 moved as one body. The undoped stacks' and crystalline oxides' values were calculated beforehand in our DFT code, with the same PAW files. A threshold shift is the vacuum step of a blank, which is the same stack with a layer of HfO₂, less this stack's. The learned potential is poor for open 4f shells, so it melted Y in place of Ho, and only the DFT relaxation tells the two apart. There Ho is trivalent, with its 4f electrons held in the core, so their levels are left out of the gap.", "check_against_measurements": "This method missed its check: for six elements, differences between mean shifts were 0.32 V off, where 0.25 was allowed and predicting no change gives 0.44. That supports a large change's direction, and not its size. The other quantities are unchecked. No measured shift was compared for Ho. No measured shift was compared for U.", "limits": "There is no silicon channel, gate metal or fixed charge, and the layer was put at the interface by hand. The potentials have no explicit long-range electrostatics. PET-MAD's energies favour large dipoles more than r²SCAN's do, so it probably exaggerates differences between layers. The slab's free faces can set its gap. The melt's height is fixed by an assumed volume for each oxide, which the added thickness mostly repeats.", "note": "This is one small glass. Its step scatters from glass to glass by 0.6 to 1.2 V, depending on the layer, so only the mean of many is a prediction. A state's shares are as our DFT code divides it among the atoms, and another division would give other shares.", "caution": "Some of these results are doubtful; see the notes after them.", "zero_of_the_shifts": "The blank only adds HfO₂ to HfO₂, which should shift nothing, yet its vacuum step lies 0.26 ± 0.05 V from that of the stack with no layer, for an unknown cause. So the zero of these shifts is unsure by about that much, and those from the blank were mostly more negative than the measured ones. This layer's mean shift is negative from the blank and positive from the stack with no layer, so the calculation doesn't show which way it moves a threshold.", "threshold_shift_of_all_cells_V": {"mean": -0.225, "standard_error": 0.073, "cells": 126, "mean_from_the_stack_with_no_layer": 0.042}, "r2SCAN": {"vacuum_step_hafnia_less_silica_eV": -2.011, "slab_gap_eV": 1.093, "highest_filled_state_shares": {"O": 0.96, "Si": 0.03, "Hf": 0.0, "Ho": 0.01, "U": 0.0}, "lowest_empty_state_shares": {"O": 0.1, "Si": 0.0, "Hf": 0.0, "Ho": 0.0, "U": 0.9}, "threshold_shift_V": 0.55, "largest_force_left_eV_per_angstrom": 0.076, "dopants": {"Ho": {"effective_coordination_number": 5.44, "oxygen_bond_angstrom": 2.241, "share_of_its_oxygens_on_Si": 0.48, "share_of_its_oxygens_on_Hf": 0.59}, "U": {"effective_coordination_number": 3.71, "oxygen_bond_angstrom": 1.961, "share_of_its_oxygens_on_Si": 0.0, "share_of_its_oxygens_on_Hf": 0.75}}, "Si_O_Si_bridges": 41, "oxygens_on_one_Si": 14, "O_O_bonds": 0}, "structure_from_the_learned_potentials": {"cell_angstrom": [10.5, 10.5, 30.0], "elements": "O Si O O O O O O O O O O O Si Si Si O O Si Si O O O O Si Si O Si Si O Si O Si O O O O Si O Si Si O O O Si O O O O O Si O O O O O O O Si O Si O Si O O Si Si Si Si O O O Hf O O Hf Hf O O O O O O O O O O O O Hf O O O Hf O Hf O O O O O O Hf O Hf O O Hf Hf Hf O O Hf O O O Hf Hf O O O O Hf O Hf Hf O Hf O Hf O Hf O O Hf Hf O O O Hf O O O Hf O Ho O O O O O O U Ho Ho U O O Ho O O Ho Ho O O O O", "tags": "01100111000100001100110111110001100100111000001010010110000111100011001111121122222111212221111211212221112211212222112211212122112221122211121211111111111111111111111", "positions_angstrom": [[9.02, 7.674, 6.329], [6.942, 7.142, 15.909], [3.203, 7.42, 10.918], [6.569, 7.898, 8.939], [5.704, 0.952, 7.981], [4.342, 0.037, 15.61], [7.23, 6.069, 13.043], [2.439, 1.934, 9.814], [7.184, 9.766, 6.392], [5.627, 4.313, 5.763], [6.888, 3.154, 7.648], [1.294, 3.657, 11.671], [9.786, 10.264, 6.289], [10.114, 6.482, 6.667], [3.222, 9.884, 6.61], [6.782, 3.162, 6.02], [6.859, 5.521, 15.774], [7.98, 8.091, 15.054], [4.653, 4.762, 7.029], [9.652, 3.538, 6.304], [5.752, 6.028, 10.732], [2.543, 8.978, 12.974], [3.261, 10.345, 8.162], [5.801, 2.678, 10.022], [5.864, 5.55, 12.323], [2.359, 6.311, 10.075], [2.136, 9.859, 10.473], [1.4, 8.77, 14.118], [9.175, 4.836, 8.926], [6.327, 1.685, 5.529], [5.993, 0.391, 6.457], [6.953, 10.114, 10.286], [3.112, 8.951, 11.438], [0.166, 2.249, 6.162], [3.303, 5.57, 6.605], [9.816, 5.411, 12.694], [5.41, 5.811, 7.995], [2.508, 6.942, 7.022], [4.589, 9.598, 11.45], [5.419, 2.676, 11.593], [7.745, 8.821, 9.643], [2.224, 7.022, 8.614], [3.272, 8.268, 6.529], [9.987, 6.098, 8.26], [8.67, 9.215, 6.82], [1.891, 0.118, 5.988], [8.536, 8.049, 10.779], [4.352, 3.371, 7.866], [5.895, 1.24, 12.191], [10.084, 5.055, 5.857], [0.534, 0.724, 6.692], [9.74, 4.283, 10.307], [1.067, 7.062, 6.31], [10.416, 8.894, 13.589], [6.192, 3.884, 12.352], [8.748, 9.251, 8.441], [8.274, 3.358, 5.448], [9.363, 3.619, 7.887], [5.638, 2.512, 8.454], [3.832, 2.94, 11.727], [6.096, 10.186, 11.655], [4.584, 5.848, 13.262], [0.188, 4.88, 11.474], [4.597, 10.316, 5.889], [0.81, 0.624, 8.321], [6.348, 6.304, 9.195], [2.59, 3.293, 10.739], [0.673, 6.364, 15.85], [2.168, 0.381, 9.211], [7.698, 5.417, 9.19], [6.862, 9.415, 12.848], [0.959, 6.189, 10.869], [0.316, 7.545, 19.081], [7.545, 8.783, 20.875], [3.336, 1.12, 20.502], [1.985, 0.769, 24.119], [1.932, 10.096, 20.492], [9.098, 8.672, 18.9], [3.734, 7.168, 24.551], [3.734, 9.975, 24.492], [7.233, 9.977, 24.499], [7.236, 1.918, 24.55], [3.734, 4.726, 24.497], [9.398, 6.131, 19.389], [0.273, 7.452, 17.032], [3.481, 8.752, 20.869], [8.974, 4.772, 22.543], [1.801, 9.106, 18.748], [8.983, 7.494, 22.736], [8.983, 0.772, 24.122], [5.483, 10.02, 22.538], [6.722, 5.058, 18.702], [1.81, 6.552, 19.899], [7.503, 7.31, 19.469], [0.221, 8.758, 20.864], [1.984, 6.02, 24.124], [5.508, 7.734, 15.427], [7.0, 3.448, 20.927], [8.973, 10.021, 22.538], [4.249, 4.265, 16.35], [7.232, 4.728, 24.505], [5.483, 4.772, 22.542], [5.485, 0.771, 24.123], [7.46, 2.934, 16.258], [5.602, 5.042, 20.444], [3.923, 3.647, 20.956], [3.734, 1.916, 24.549], [0.235, 3.357, 23.024], [7.659, 1.592, 17.775], [2.246, 4.613, 20.336], [1.982, 4.768, 22.541], [7.19, 0.683, 19.811], [3.736, 8.606, 23.021], [1.985, 2.242, 22.732], [5.484, 7.493, 22.738], [1.982, 10.017, 22.536], [3.644, 7.535, 19.175], [8.738, 4.457, 20.356], [0.232, 9.976, 24.489], [0.235, 7.168, 24.549], [5.776, 2.362, 18.339], [0.29, 0.8, 20.48], [0.235, 8.605, 23.02], [0.37, 2.803, 16.589], [7.234, 3.362, 23.026], [9.054, 10.126, 20.316], [7.236, 7.17, 24.552], [3.735, 3.357, 23.023], [0.236, 3.776, 20.759], [6.105, 4.103, 17.099], [0.236, 1.917, 24.548], [8.983, 6.022, 24.127], [5.487, 2.244, 22.738], [7.367, 5.971, 20.967], [2.402, 3.314, 16.702], [5.485, 6.021, 24.128], [8.984, 2.245, 22.735], [0.233, 4.726, 24.495], [2.36, 1.313, 17.41], [3.112, 9.988, 16.93], [5.524, 7.258, 19.716], [1.984, 7.491, 22.734], [1.968, 3.658, 18.64], [7.234, 8.611, 23.024], [2.146, 2.477, 14.748], [3.817, 6.302, 15.235], [7.223, 10.466, 16.694], [1.835, 5.288, 16.224], [4.555, 10.171, 18.651], [9.51, 0.46, 15.391], [3.509, 7.88, 17.208], [9.354, 0.538, 18.283], [0.47, 1.52, 14.876], [6.158, 9.813, 14.911], [0.264, 2.238, 18.796], [5.212, 0.922, 20.053], [1.631, 9.825, 15.374], [8.777, 3.077, 18.864], [8.482, 4.489, 14.252], [1.657, 7.246, 14.76], [7.363, 7.568, 17.413], [9.048, 9.203, 16.724], [8.704, 7.718, 12.829], [2.907, 4.748, 9.972], [9.753, 2.712, 13.902], [3.895, 5.493, 19.346], [9.812, 5.763, 15.323]]}, "structure_after_r2SCAN": {"cell_angstrom": [10.5, 10.5, 30.0], "elements": "O Si O O O O O O O O O O O Si Si Si O O Si Si O O O O Si Si O Si Si O Si O Si O O O O Si O Si Si O O O Si O O O O O Si O O O O O O O Si O Si O Si O O Si Si Si Si O O O Hf O O Hf Hf O O O O O O O O O O O O Hf O O O Hf O Hf O O O O O O Hf O Hf O O Hf Hf Hf O O Hf O O O Hf Hf O O O O Hf O Hf Hf O Hf O Hf O Hf O O Hf Hf O O O Hf O O O Hf O Ho O O O O O O U Ho Ho U O O Ho O O Ho Ho O O O O", "tags": "01100111000100001100110111110001100100111000001010010110000111100011001111121122222111212221111211212221112211212222112211212122112221122211121211111111111111111111111", "positions_angstrom": [[9.02, 7.674, 6.329], [7.031, 7.04, 15.698], [3.281, 7.402, 10.866], [6.569, 7.898, 8.939], [5.704, 0.952, 7.981], [4.387, -0.052, 15.422], [7.268, 6.032, 12.955], [2.461, 1.92, 9.827], [7.184, 9.766, 6.392], [5.627, 4.313, 5.763], [6.888, 3.154, 7.648], [1.331, 3.658, 11.665], [9.786, 10.264, 6.289], [10.114, 6.482, 6.667], [3.222, 9.884, 6.61], [6.782, 3.162, 6.02], [6.949, 5.418, 15.575], [8.072, 7.998, 14.866], [4.653, 4.762, 7.029], [9.652, 3.538, 6.304], [5.74, 5.992, 10.704], [2.613, 8.932, 12.903], [3.261, 10.345, 8.162], [5.81, 2.665, 10.022], [5.894, 5.509, 12.269], [2.405, 6.298, 10.053], [2.137, 9.843, 10.462], [1.437, 8.656, 13.981], [9.175, 4.836, 8.926], [6.327, 1.685, 5.529], [5.993, 0.391, 6.457], [6.993, 10.135, 10.246], [3.163, 8.933, 11.361], [0.166, 2.249, 6.162], [3.303, 5.57, 6.605], [9.848, 5.426, 12.64], [5.41, 5.811, 7.995], [2.508, 6.942, 7.022], [4.622, 9.608, 11.363], [5.442, 2.648, 11.588], [7.745, 8.82, 9.617], [2.224, 7.022, 8.614], [3.272, 8.268, 6.529], [9.987, 6.098, 8.26], [8.67, 9.215, 6.82], [1.891, 0.118, 5.988], [8.542, 8.008, 10.714], [4.352, 3.371, 7.866], [5.917, 1.212, 12.181], [10.084, 5.055, 5.857], [0.534, 0.724, 6.692], [9.767, 4.282, 10.297], [1.067, 7.062, 6.31], [10.457, 8.831, 13.463], [6.238, 3.846, 12.344], [8.748, 9.251, 8.441], [8.274, 3.358, 5.448], [9.363, 3.619, 7.887], [5.638, 2.512, 8.454], [3.858, 2.932, 11.733], [6.128, 10.176, 11.601], [4.602, 5.796, 13.181], [0.238, 4.876, 11.438], [4.597, 10.316, 5.889], [0.81, 0.624, 8.321], [6.348, 6.304, 9.195], [2.626, 3.287, 10.729], [0.71, 6.227, 15.648], [2.168, 0.381, 9.211], [7.698, 5.417, 9.19], [6.896, 9.359, 12.757], [1.014, 6.188, 10.865], [0.428, 7.432, 18.824], [7.664, 8.694, 20.583], [3.528, 1.013, 20.315], [2.114, 0.646, 23.819], [2.078, 9.994, 20.212], [9.228, 8.573, 18.627], [3.863, 7.045, 24.251], [3.863, 9.852, 24.191], [7.362, 9.854, 24.199], [7.365, 1.795, 24.25], [3.864, 4.603, 24.196], [9.517, 6.026, 19.129], [0.357, 7.362, 16.792], [3.587, 8.61, 20.58], [9.104, 4.649, 22.243], [1.941, 8.992, 18.482], [9.112, 7.371, 22.435], [9.113, 0.649, 23.821], [5.612, 9.897, 22.238], [6.834, 4.904, 18.417], [1.917, 6.405, 19.609], [7.623, 7.207, 19.217], [0.363, 8.657, 20.574], [2.114, 5.897, 23.824], [5.592, 7.63, 15.249], [7.113, 3.297, 20.62], [9.102, 9.898, 22.237], [4.312, 4.18, 16.104], [7.361, 4.605, 24.205], [5.612, 4.649, 22.242], [5.615, 0.648, 23.823], [7.507, 2.802, 15.982], [5.724, 4.928, 20.15], [4.071, 3.487, 20.638], [3.863, 1.793, 24.249], [0.364, 3.234, 22.723], [7.792, 1.486, 17.505], [2.369, 4.475, 20.042], [2.111, 4.645, 22.241], [7.316, 0.625, 19.558], [3.865, 8.483, 22.72], [2.114, 2.118, 22.432], [5.614, 7.37, 22.438], [2.111, 9.894, 22.236], [3.749, 7.387, 18.925], [8.867, 4.337, 20.056], [0.361, 9.853, 24.189], [0.364, 7.045, 24.249], [5.874, 2.258, 18.123], [0.436, 0.693, 20.193], [0.364, 8.482, 22.719], [0.442, 2.669, 16.294], [7.364, 3.238, 22.726], [9.192, 10.023, 20.036], [7.365, 7.047, 24.252], [3.864, 3.234, 22.723], [0.362, 3.642, 20.457], [6.176, 3.985, 16.822], [0.365, 1.794, 24.248], [9.112, 5.899, 23.826], [5.616, 2.121, 22.437], [7.492, 5.832, 20.679], [2.491, 3.212, 16.416], [5.614, 5.898, 23.827], [9.114, 2.122, 22.435], [0.362, 4.603, 24.194], [2.392, 1.212, 17.209], [3.142, 9.898, 16.724], [5.637, 7.108, 19.456], [2.113, 7.368, 22.434], [2.073, 3.54, 18.356], [7.363, 8.488, 22.723], [2.211, 2.34, 14.497], [3.846, 6.246, 15.105], [7.325, 10.331, 16.505], [1.889, 5.17, 16.027], [4.728, 10.236, 18.483], [9.546, 0.448, 15.211], [3.624, 7.781, 16.972], [9.476, 0.43, 18.022], [0.503, 1.445, 14.593], [6.203, 9.697, 14.782], [0.391, 2.119, 18.526], [5.382, 0.978, 19.852], [1.64, 9.687, 15.261], [8.917, 2.97, 18.56], [8.499, 4.411, 14.071], [1.68, 7.106, 14.551], [7.48, 7.468, 17.189], [9.162, 9.105, 16.476], [8.775, 7.617, 12.702], [2.942, 4.733, 9.958], [9.766, 2.638, 13.666], [4.006, 5.353, 19.05], [9.836, 5.588, 15.226]]}, "notes_on_the_results": {"known_limit": "Where our DFT code holds a lanthanide's 4f shell in the core, it uses pslibrary's PAW files with an added f projector. That projector was set by agreement with VASP, so a repeat in VASP isn't wholly independent. "}, "run_times": ["melt and quench of 2 cells with the learned potential PET-MAD, 64 runs (167 atoms): 2,405 to 5,706 s each on 4 vCPUs (AMD EPYC, Intel Xeon).", "r²SCAN relaxation in our DFT code, 128 runs (167 atoms): 357 to 2,439 s each on 16 vCPUs (AMD EPYC, Intel Xeon).", "HSE06 single point in our DFT code, 4 runs (167 atoms): 671 to 1,507 s each on 16 vCPUs (AMD EPYC, Intel Xeon)."]}